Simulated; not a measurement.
{"formula": "Ca3ReO6", "space_group": "P2_1/c", "property": "infrared spectrum", "method": {"name": "PBEsol+U (U = 2.5 eV on Re), from the harmonic vibrations at Γ and the Born charges", "program": "dft", "known_error": "In our tests of r²SCAN on 200 measured infrared and Raman lines of 41 crystals, half of the frequencies were within 1.6% and nine in ten within 7%, soft ones worst, but no intensity was compared with a measurement; none of those tests was on a magnet or was in PBEsol+U."}, "notes": ["By symmetry, the optical modes are 12Ag + 12Bg, seen in Raman spectra alone; and 17Au + 16Bu, seen in infrared spectra alone.", "Only a few kinds of bond are examined in naming a mode's motion, so it may also stretch others.", "The lines are at their harmonic, transverse frequencies. Stability away from Γ wasn't calculated. Intensities are areas, averaged over directions and for a mole of the formula as it's written. A relative one has the largest as 100, and is null where symmetry forbids the line. Brackets give the direction of the field that is absorbed. Only the main shares of the kinetic energy are given.", "The values leave out spin–orbit coupling.", "The remaining notes are on the crystal's structure and ground state.", "A real form can lie above another if it is made at high pressure or temperature. DFT can also misrank two forms, as r²SCAN puts rutile above anatase, and hcp Co above bcc.", "The magnetic orders were compared without spin–orbit coupling, which is strong on Re, and can change which is lowest.", "r²SCAN can choose the wrong magnetic order, or give one to a crystal that really has none."], "caution": "Some of these results are doubtful; see the notes after them.", "structure": {"cell": {"a": 5.496, "b": 5.809, "c": 9.677, "beta": 124.21}, "sites": [["Ca", "2a", 0, 0, 0], ["Ca", "4e", 0.2597, 0.0598, 0.7464], ["Re", "2d", 0.5, 0, 0.5], ["O", "4e", 0.1606, 0.0543, 0.2737], ["O", "4e", 0.2641, 0.6701, 0.0464], ["O", "4e", 0.4028, 0.2208, 0.071]], "relaxed_in": "r²SCAN", "starting_structure": "a calculated one from the Materials Project"}, "values": {"infrared_active_lines": 33, "strongest_line_cm-1": 535, "its_intensity_km_per_mol": 1149, "total_intensity_km_per_mol": 10397, "highest_polar_longitudinal_frequency_cm-1": 727, "lines": [{"frequency_cm-1": 82, "symmetry": "Au (∥ b)", "relative_intensity": 2, "raman_active": false, "kinetic_energy": "Re 57%, O 28%", "motion": "shifts ReO₆ groups"}, {"frequency_cm-1": 87, "symmetry": "Bu (⊥ b)", "relative_intensity": 15, "raman_active": false, "kinetic_energy": "Re 45%, O 36%, Ca 19%", "motion": "shifts ReO₆ groups"}, {"frequency_cm-1": 111, "symmetry": "Au (∥ b)", "relative_intensity": 1, "raman_active": false, "kinetic_energy": "Re 68%, O 20%", "motion": "shifts ReO₆ groups"}, {"frequency_cm-1": 117, "symmetry": "Ag", "relative_intensity": null, "raman_active": true, "kinetic_energy": "Ca 60%, O 40%"}, {"frequency_cm-1": 118, "symmetry": "Bu (⊥ b)", "relative_intensity": 18, "raman_active": false, "kinetic_energy": "Ca 53%, Re 25%, O 22%"}, {"frequency_cm-1": 125, "symmetry": "Bg", "relative_intensity": null, "raman_active": true, "kinetic_energy": "O 62%, Ca 38%", "motion": "turns ReO₆ groups"}, {"frequency_cm-1": 129, "symmetry": "Au (∥ b)", "relative_intensity": 4, "raman_active": false, "kinetic_energy": "Ca 81%, O 18%"}, {"frequency_cm-1": 130, "symmetry": "Ag", "relative_intensity": null, "raman_active": true, "kinetic_energy": "O 67%, Ca 33%", "motion": "turns ReO₆ groups"}, {"frequency_cm-1": 160, "symmetry": "Bu (⊥ b)", "relative_intensity": 13, "raman_active": false, "kinetic_energy": "Ca 77%"}, {"frequency_cm-1": 164, "symmetry": "Au (∥ b)", "relative_intensity": 2, "raman_active": false, "kinetic_energy": "Ca 86%"}, {"frequency_cm-1": 177, "symmetry": "Bg", "relative_intensity": null, "raman_active": true, "kinetic_energy": "Ca 77%, O 23%"}, {"frequency_cm-1": 178, "symmetry": "Bu (⊥ b)", "relative_intensity": 30, "raman_active": false, "kinetic_energy": "Ca 56%, O 31%"}, {"frequency_cm-1": 183, "symmetry": "Ag", "relative_intensity": null, "raman_active": true, "kinetic_energy": "Ca 87%"}, {"frequency_cm-1": 192, "symmetry": "Au (∥ b)", "relative_intensity": 20, "raman_active": false, "kinetic_energy": "O 72%, Ca 16%", "motion": "bends ReO₆ groups"}, {"frequency_cm-1": 202, "symmetry": "Bg", "relative_intensity": null, "raman_active": true, "kinetic_energy": "O 62%, Ca 38%", "motion": "turns ReO₆ groups"}, {"frequency_cm-1": 207, "symmetry": "Bg", "relative_intensity": null, "raman_active": true, "kinetic_energy": "Ca 51%, O 49%"}, {"frequency_cm-1": 207, "symmetry": "Au (∥ b)", "relative_intensity": 10, "raman_active": false, "kinetic_energy": "Ca 68%, O 22%"}, {"frequency_cm-1": 214, "symmetry": "Au (∥ b)", "relative_intensity": 0, "raman_active": false, "kinetic_energy": "Ca 71%, Re 19%"}, {"frequency_cm-1": 239, "symmetry": "Bu (⊥ b)", "relative_intensity": 30, "raman_active": false, "kinetic_energy": "Ca 71%, O 16%"}, {"frequency_cm-1": 242, "symmetry": "Ag", "relative_intensity": null, "raman_active": true, "kinetic_energy": "Ca 70%, O 30%"}, {"frequency_cm-1": 242, "symmetry": "Bu (⊥ b)", "relative_intensity": 55, "raman_active": false, "kinetic_energy": "Ca 68%, O 29%"}, {"frequency_cm-1": 250, "symmetry": "Ag", "relative_intensity": null, "raman_active": true, "kinetic_energy": "O 75%, Ca 25%", "motion": "turns ReO₆ groups"}, {"frequency_cm-1": 254, "symmetry": "Bg", "relative_intensity": null, "raman_active": true, "kinetic_energy": "Ca 55%, O 45%"}, {"frequency_cm-1": 262, "symmetry": "Bu (⊥ b)", "relative_intensity": 12, "raman_active": false, "kinetic_energy": "O 40%, Ca 39%, Re 21%"}, {"frequency_cm-1": 266, "symmetry": "Au (∥ b)", "relative_intensity": 4, "raman_active": false, "kinetic_energy": "Ca 54%, O 39%"}, {"frequency_cm-1": 275, "symmetry": "Bg", "relative_intensity": null, "raman_active": true, "kinetic_energy": "O 71%, Ca 29%", "motion": "turns ReO₆ groups"}, {"frequency_cm-1": 275, "symmetry": "Au (∥ b)", "relative_intensity": 19, "raman_active": false, "kinetic_energy": "O 72%, Ca 21%", "motion": "bends ReO₆ groups"}, {"frequency_cm-1": 282, "symmetry": "Ag", "relative_intensity": null, "raman_active": true, "kinetic_energy": "O 84%, Ca 16%", "motion": "turns ReO₆ groups"}, {"frequency_cm-1": 284, "symmetry": "Bu (⊥ b)", "relative_intensity": 1, "raman_active": false, "kinetic_energy": "O 49%, Ca 38%", "motion": "bends ReO₆ groups"}, {"frequency_cm-1": 295, "symmetry": "Au (∥ b)", "relative_intensity": 14, "raman_active": false, "kinetic_energy": "Ca 69%, O 26%"}, {"frequency_cm-1": 307, "symmetry": "Bu (⊥ b)", "relative_intensity": 4, "raman_active": false, "kinetic_energy": "O 58%, Ca 35%", "motion": "bends ReO₆ groups"}, {"frequency_cm-1": 321, "symmetry": "Au (∥ b)", "relative_intensity": 0, "raman_active": false, "kinetic_energy": "O 63%, Ca 31%", "motion": "bends ReO₆ groups"}, {"frequency_cm-1": 343, "symmetry": "Bu (⊥ b)", "relative_intensity": 28, "raman_active": false, "kinetic_energy": "O 45%, Ca 43%"}, {"frequency_cm-1": 351, "symmetry": "Ag", "relative_intensity": null, "raman_active": true, "kinetic_energy": "O 93%", "motion": "bends ReO₆ groups"}, {"frequency_cm-1": 352, "symmetry": "Au (∥ b)", "relative_intensity": 80, "raman_active": false, "kinetic_energy": "O 72%", "motion": "bends ReO₆ groups"}, {"frequency_cm-1": 358, "symmetry": "Bu (⊥ b)", "relative_intensity": 44, "raman_active": false, "kinetic_energy": "O 69%, Ca 22%", "motion": "bends ReO₆ groups"}, {"frequency_cm-1": 362, "symmetry": "Bg", "relative_intensity": null, "raman_active": true, "kinetic_energy": "O 97%", "motion": "bends ReO₆ groups"}, {"frequency_cm-1": 364, "symmetry": "Bu (⊥ b)", "relative_intensity": 78, "raman_active": false, "kinetic_energy": "O 77%", "motion": "bends ReO₆ groups"}, {"frequency_cm-1": 401, "symmetry": "Au (∥ b)", "relative_intensity": 18, "raman_active": false, "kinetic_energy": "O 73%, Ca 17%", "motion": "bends ReO₆ groups"}, {"frequency_cm-1": 411, "symmetry": "Ag", "relative_intensity": null, "raman_active": true, "kinetic_energy": "O 99%", "motion": "bends ReO₆ groups"}, {"frequency_cm-1": 421, "symmetry": "Ag", "relative_intensity": null, "raman_active": true, "kinetic_energy": "O 99%", "motion": "bends ReO₆ groups"}, {"frequency_cm-1": 426, "symmetry": "Bu (⊥ b)", "relative_intensity": 10, "raman_active": false, "kinetic_energy": "O 89%", "motion": "bends ReO₆ groups"}, {"frequency_cm-1": 434, "symmetry": "Bg", "relative_intensity": null, "raman_active": true, "kinetic_energy": "O 96%", "motion": "bends ReO₆ groups"}, {"frequency_cm-1": 434, "symmetry": "Au (∥ b)", "relative_intensity": 5, "raman_active": false, "kinetic_energy": "O 83%", "motion": "bends ReO₆ groups"}, {"frequency_cm-1": 455, "symmetry": "Bg", "relative_intensity": null, "raman_active": true, "kinetic_energy": "O 98%", "motion": "bends ReO₆ groups"}, {"frequency_cm-1": 531, "symmetry": "Bu (⊥ b)", "relative_intensity": 69, "raman_active": false, "kinetic_energy": "O 96%", "motion": "stretches Re–O antisymmetrically"}, {"frequency_cm-1": 535, "symmetry": "Au (∥ b)", "relative_intensity": 100, "raman_active": false, "kinetic_energy": "O 95%", "motion": "stretches Re–O antisymmetrically"}, {"frequency_cm-1": 539, "symmetry": "Ag", "relative_intensity": null, "raman_active": true, "kinetic_energy": "O 99%", "motion": "stretches Re–O antisymmetrically"}, {"frequency_cm-1": 551, "symmetry": "Bu (⊥ b)", "relative_intensity": 87, "raman_active": false, "kinetic_energy": "O 95%", "motion": "stretches Re–O antisymmetrically"}, {"frequency_cm-1": 569, "symmetry": "Bg", "relative_intensity": null, "raman_active": true, "kinetic_energy": "O 98%", "motion": "stretches Re–O antisymmetrically"}, {"frequency_cm-1": 578, "symmetry": "Ag", "relative_intensity": null, "raman_active": true, "kinetic_energy": "O 100%", "motion": "stretches Re–O antisymmetrically"}, {"frequency_cm-1": 583, "symmetry": "Au (∥ b)", "relative_intensity": 15, "raman_active": false, "kinetic_energy": "O 90%", "motion": "stretches Re–O antisymmetrically"}, {"frequency_cm-1": 626, "symmetry": "Bu (⊥ b)", "relative_intensity": 96, "raman_active": false, "kinetic_energy": "O 92%", "motion": "stretches Re–O antisymmetrically"}, {"frequency_cm-1": 631, "symmetry": "Au (∥ b)", "relative_intensity": 19, "raman_active": false, "kinetic_energy": "O 92%", "motion": "stretches Re–O antisymmetrically"}, {"frequency_cm-1": 632, "symmetry": "Bg", "relative_intensity": null, "raman_active": true, "kinetic_energy": "O 98%", "motion": "stretches Re–O antisymmetrically"}, {"frequency_cm-1": 745, "symmetry": "Bg", "relative_intensity": null, "raman_active": true, "kinetic_energy": "O 100%", "motion": "stretches Re–O"}, {"frequency_cm-1": 785, "symmetry": "Ag", "relative_intensity": null, "raman_active": true, "kinetic_energy": "O 100%", "motion": "stretches Re–O symmetrically"}]}, "ground_state": {"method": "r²SCAN", "program": "dft", "energy_above_hull_meV_per_atom": 6, "magnetic_order": "antiferromagnetic", "kind_of_order_is_decided_in_this_method": false}, "notes_on_the_results": {"notes": ["In r²SCAN the gap is under 0.3 eV, so the crystal was relaxed again in PBEsol+U, with a U of 2.5 eV on Re. These results are for that crystal, and the structure that is given is the one from which it began. The new cell is 1.2% smaller, and its gap on the k-mesh is 0.38 eV.", "The second strongest line, at 626 cm⁻¹, is 96% as strong as the strongest, so a small error could make them change places.", "The Born charges, as means over directions and each element's atoms, are 2.65 for Ca, 6.77 for Re and −2.45 for O. A line's dipole needn't follow from the mean Born charges, since their principal values run from 2.16 to 3.26 for Ca and from −4.21 to −1.37 for O.", "The remaining notes are on the crystal's structure and ground state.", "The crystal lies 6 meV per atom above another structure of this formula, one from OQMD in space group R-3.", "The magnetic order is undecided, since the lowest states are too close to rank with confidence.", "The gap depends on the order: in r²SCAN and on the same k-points, another state, with a net moment of 1.0 μB per formula unit, has no gap.", "The ground state's band edges weren't searched for again with spin–orbit coupling, so its gap with that may be too wide.", "Without a U, the gap in r²SCAN of a compound with moments on an open d shell can be several times too narrow."]}, "run_times": {"this_property": ["PBEsol+U single point, 4 runs (40 atoms, spin-polarised): from 10 s (24 k-points) to 37 s (80 k-points) on 16 vCPUs (Intel Xeon), summing to 1.7 min.", "PBEsol+U search for the lowest filling of the orbitals (40 atoms, 9 k-points, spin-polarised, light settings): 4.8 min on 4 vCPUs (Intel Xeon).", "PBEsol+U relaxation (40 atoms, 36 k-points, spin-polarised, 7 steps): 49 s on 16 vCPUs (Intel Xeon).", "PBEsol+U single point with band energies, 3 runs (40 atoms, 80 k-points, spin-polarised): from 46 s (bands at 31 k-points) to 2.4 min (bands at 109 k-points) on 16 vCPUs (Intel Xeon), summing to 4.0 min.", "PBEsol+U DFPT Γ-point phonons, permittivity and Born charges with their ground state (40 atoms, 80 k-points, further k-points of its own for the field's response, spin-polarised): 27 min on 16 vCPUs (Intel Xeon).", "Together these used 9.4 vCPU-hours."]}}